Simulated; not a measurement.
{"formula": "HgSb4S8", "space_group": "C2/c", "property": "a calculation that gave no result", "of": "the gap in a hybrid whose share of exact exchange follows the crystal's screening", "method": {"name": "a dielectric-dependent hybrid, starting from the crystal as relaxed in r²SCAN+rVV10", "program": "The DFT code and perhaps 0.2.0", "in_general": "DD-r²SCANH is r²SCAN with a share 1/ε∞ of exact exchange at every range. Elements beyond Ni bring spin–orbit coupling, except beside some lanthanides. Zero-point motion, narrowing wide gaps by up to 1 eV, is omitted. Allowing for both, over 39 solids (Riemelmoser et al., 2026, Nat. Commun. 17, 8323) its mean error was 0.1 eV for gaps under 4.5 eV and 0.4 above. HSE06 rivals it only below 2 eV. The DFT code gives the permittivity and the levels, and our own scripts find the band edges among them."}, "notes": ["Its times may leave out other runs that it had begun."], "structure": {"cell": {"a": 21.714, "b": 3.926, "c": 30.305, "beta": 104.1}, "sites": [["Hg", "4a", 0, 0, 0], ["Hg", "4e", 0, 0.5022, 0.25], ["Sb", "8f", 0.0745, 0.0202, 0.8693], ["Sb", "8f", 0.0746, 0.4828, 0.1193], ["Sb", "8f", 0.2142, 0.4727, 0.0423], ["Sb", "8f", 0.2142, 0.0449, 0.7921], ["S", "8f", 0.0387, 0.0023, 0.672], ["S", "8f", 0.0387, 0.4982, 0.4221], ["S", "8f", 0.0924, -0.0022, 0.5596], ["S", "8f", 0.0923, 0.4999, 0.3096], ["S", "8f", 0.1822, 0.4846, 0.2286], ["S", "8f", 0.1823, 0.0059, 0.9787], ["S", "8f", 0.2225, 0.0103, 0.6486], ["S", "8f", 0.2224, 0.4933, 0.8986]], "relaxed_in": "r²SCAN+rVV10", "starting_structure": "a measured one from the Crystallography Open Database"}, "notes_on_the_results": {"notes": ["The run of DD-r²SCANH didn't finish."]}, "run_times": {"this_calculation": ["r²SCAN DFPT permittivity and Born charges with their ground state (52 atoms, 27 k-points, further k-points of its own for the field's response): 14 min on 16 vCPUs (Intel Xeon).", "r²SCAN-based global hybrid single point with band energies, unfinished (52 atoms, 12 k-points, bands at 3 k-points): 20 h on 32 vCPUs (AMD EPYC).", "Together these used 644 vCPU-hours."]}}